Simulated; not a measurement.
{"subject": "Segregation of Al in place of Si to the Σ5 (310)[001] symmetric tilt boundary of CoSi2 (fluorite)", "series": ["Guests in place of Si at the Σ5 (310)[001] symmetric tilt boundary of CoSi2 (fluorite), in which the guest changes", "Al in place of Si at the grain boundaries of CoSi2 (fluorite), in which the boundary changes"], "method": "Plane-wave PAW r²SCAN, at a cutoff of 510 eV, with no spin–orbit coupling, zero-point energy or entropy. The periodic cell has 174 sites and one guest for every 0.89 nm² of the boundary, 8.4 Å from its images. Its size is fixed, and its second boundary, whose atoms are held, is 12.4 Å away. The learned potential PET-MAD proposed forms at the boundary from 142 starts. r²SCAN relaxed 8 of those forms, mostly the likeliest to be lowest. The perfect crystal, in a cell of 96 sites, was searched likewise. Throughout, the perfect crystal included, the guest replaces one Si atom. It may prefer another sort of site, which isn't compared here. A guest beside a vacancy wasn't tried, and a large one may lie lower there. Relaxations ran to 0.015 eV/Å, looser than the program's default, on 4 k-points with a Gaussian smearing of 0.25 eV. Each energy is a single point on 26 k-points, at a smearing of 0.15 eV, with a search for lower electronic states, extrapolated to no smearing. In those the program solves a few k-points and interpolates to the rest, which isn't its default, and the search's trials take a coarser mesh. The other cells' meshes are about as dense. The other methods are such single points on r²SCAN's lowest structures, scaled to their own volume of CoSi2: PBEsol (390 eV, lengths × 0.9993) and RPBE (390 eV, lengths × 1.0144). Neighbours are an element's atoms up to 1.25 times as far as its nearest. A segregation energy is a form's energy less that of the guest's lowest form in the perfect crystal, so a negative one means that the boundary binds it. Whether the guest would dissolve or precipitate isn't tested.", "known_errors": "In our tests on 6 cases in conducting compounds, twice the area moved the lowest segregation energy by 0.03 eV on average (3% of the mean size, and at most 0.05 eV), and the change in the work of separation by 0.02 eV on average (2% of the mean size, and at most 0.03 eV). Harder searches on other potentials found a form over 0.05 eV lower, in the bulk or at the boundary, in 1 of 20 random cases, and on the faces in 1 of 20. The wider cells were of NiAl, RuAl and TiN, the searches were in those, ZrN and TaN, and neither had a silicide or an antisite. ", "lab_check": "Too few measurements could be compared to pass or fail our segregation energies in conducting compounds. Against the only one, a loosely measured free energy in NiAl, r²SCAN bound the guest too strongly, by 438% of the measured size.", "clean_boundary": {"method": "r²SCAN", "crystal": "fluorite", "sigma": 5, "disorientation_deg": 36.87, "energy_J_m2": 1.29, "excess_volume_A": 0.22, "work_of_separation_J_m2": 3.41, "roomiest_hole_radius_A": 2.49, "roomiest_hole_radius_in_the_bulk_A": 2.3, "repeat_in_coincidence_cells": 2, "found_by": "A search of 6,984 trials on interatomic potentials, ranked by the learned PET-MAD, varied the grains' slide, the boundary's number of atoms and its repeat, at the crystal's composition. r²SCAN relaxed the lowest candidates, and this is the lowest of those that ended soundly, or the simplest that ties with it. Another form lies within 3% of its energy."}, "in_the_perfect_crystal": [{"form": "in place of Si", "r²SCAN": {"site_without_the_guest": {"neighbours": "4 Co at a mean 2.30 Å and 6 Si at a mean 2.66 Å", "Voronoi_volume_A3": 13.5}, "guest_to_neighbours_A": {"Co": [2.37, 2.37, 2.37, 2.37], "Si": [2.65, 2.66, 2.66, 2.66, 2.66, 2.66]}, "guest_Voronoi_volume_A3": 13.9, "largest_move_of_the_host_A": 0.07, "guest_Bader_charge_e": 2.2}}], "at_the_boundary": [{"form": "in place of Si, 1.8 Å from the plane", "such_places_per_nm2": 1.12, "r²SCAN": {"site_without_the_guest": {"neighbours": "4 Co at a mean 2.41 Å and 6 Si at a mean 2.73 Å", "Voronoi_volume_A3": 14.5}, "guest_to_neighbours_A": {"Co": [2.46, 2.46, 2.49, 2.64], "Si": [2.55, 2.62, 2.66, 2.73, 2.84, 2.95]}, "guest_Voronoi_volume_A3": 15.1, "largest_move_of_the_host_A": 0.13, "guest_Bader_charge_e": 2.09, "segregation_energy_eV": -0.63}}, {"form": "in place of Si, 1.8 Å from the plane", "such_places_per_nm2": 1.12, "r²SCAN": {"site_without_the_guest": {"neighbours": "4 Co at a mean 2.40 Å and 6 Si at a mean 2.75 Å", "Voronoi_volume_A3": 14.5}, "guest_to_neighbours_A": {"Co": [2.42, 2.45, 2.52, 2.6], "Si": [2.52, 2.64, 2.66, 2.71, 2.92, 3.03]}, "guest_Voronoi_volume_A3": 15.2, "largest_move_of_the_host_A": 0.13, "guest_Bader_charge_e": 2.09, "segregation_energy_eV": -0.53}}, {"form": "in place of Si, 0.2 Å from the plane", "such_places_per_nm2": 1.12, "r²SCAN": {"site_without_the_guest": {"neighbours": "5 Co at a mean 2.46 Å and 5 Si at a mean 2.66 Å", "Voronoi_volume_A3": 13.6}, "guest_to_neighbours_A": {"Co": [2.42, 2.45, 2.59, 2.62, 2.63], "Si": [2.59, 2.59, 2.6, 2.62, 2.89]}, "guest_Voronoi_volume_A3": 14.5, "largest_move_of_the_host_A": 0.12, "guest_Bader_charge_e": 1.91, "segregation_energy_eV": -0.43}}, {"form": "in place of Si, 2.0 Å from the plane", "such_places_per_nm2": 1.12, "r²SCAN": {"site_without_the_guest": {"neighbours": "4 Co at a mean 2.39 Å and 6 Si at a mean 2.62 Å", "Voronoi_volume_A3": 13.7}, "guest_to_neighbours_A": {"Co": [2.34, 2.38, 2.53, 2.6], "Si": [2.47, 2.6, 2.63, 2.66, 2.67, 2.73]}, "guest_Voronoi_volume_A3": 14.3, "largest_move_of_the_host_A": 0.09, "guest_Bader_charge_e": 2.18, "segregation_energy_eV": -0.37}}, {"form": "in place of Si, 1.1 Å from the plane", "such_places_per_nm2": 1.12, "r²SCAN": {"site_without_the_guest": {"neighbours": "4 Co at a mean 2.36 Å and 6 Si at a mean 2.64 Å", "Voronoi_volume_A3": 13.5}, "guest_to_neighbours_A": {"Co": [2.36, 2.43, 2.44, 2.62], "Si": [2.51, 2.6, 2.61, 2.62, 2.66, 2.73]}, "guest_Voronoi_volume_A3": 14.1, "largest_move_of_the_host_A": 0.28, "guest_Bader_charge_e": 2.19, "segregation_energy_eV": -0.34}}, {"form": "in place of Si, 2.0 Å from the plane", "such_places_per_nm2": 1.12, "r²SCAN": {"site_without_the_guest": {"neighbours": "4 Co at a mean 2.37 Å and 6 Si at a mean 2.60 Å", "Voronoi_volume_A3": 13.4}, "guest_to_neighbours_A": {"Co": [2.37, 2.38, 2.48, 2.56], "Si": [2.48, 2.59, 2.6, 2.63, 2.63, 2.67]}, "guest_Voronoi_volume_A3": 14.0, "largest_move_of_the_host_A": 0.13, "guest_Bader_charge_e": 2.21, "segregation_energy_eV": -0.29}}, {"form": "in place of Si, 1.0 Å from the plane (the roomiest site)", "such_places_per_nm2": 1.12, "r²SCAN": {"site_without_the_guest": {"neighbours": "1 Co at a mean 2.18 Å and 6 Si at a mean 2.53 Å", "Voronoi_volume_A3": 15.0}, "guest_to_neighbours_A": {"Co": [2.21], "Si": [2.45, 2.51, 2.66, 2.71, 2.72, 2.73]}, "guest_Voronoi_volume_A3": 16.0, "largest_move_of_the_host_A": 0.17, "guest_Bader_charge_e": 1.9, "segregation_energy_eV": -0.06}}, {"form": "in place of Si, 1.3 Å from the plane (the tightest site)", "such_places_per_nm2": 1.12, "r²SCAN": {"site_without_the_guest": {"neighbours": "4 Co at a mean 2.26 Å and 5 Si at a mean 2.59 Å", "Voronoi_volume_A3": 12.8}, "guest_to_neighbours_A": {"Co": [2.3, 2.32, 2.36, 2.4], "Si": [2.53, 2.55, 2.57, 2.61, 2.74]}, "guest_Voronoi_volume_A3": 13.6, "largest_move_of_the_host_A": 0.12, "guest_Bader_charge_e": 2.13, "segregation_energy_eV": 0.09}}], "lowest_form": {"segregation_energy_eV": {"r²SCAN": -0.63, "PBEsol": -0.57, "RPBE": -0.51}, "agreement": "The methods agree on the sign. In r²SCAN, PBEsol and RPBE the boundary binds the guest. They span 0.12 eV, or 19% of the largest."}, "cohesion": {"method": "The cell is parted at a weak cut, though not the weakest, by 13 Å of vacuum, with a dipole correction, and relaxed. The change in the work of separation is the guest's energy on the faces less that in its lowest form at the boundary (Rice and Wang's measure), so a positive one strengthens it and a negative one embrittles it. This is ideal brittle parting, with no plasticity, and it matters only as far as the guest gathers there. r²SCAN relaxed 5 of the potential's forms on the faces.", "lab_check": "Too few measurements could be compared to pass or fail our changes to cohesion in conducting compounds. r²SCAN had the right sign for 0 of 2 guests that mechanical tests find to strengthen NiAl's boundaries, or for 2 of 2 with the guest left where the cut finds it. No other compound was checked.", "doubts": ["Some of these results are doubtful; see the notes after them."], "with_the_guest_in_its_lowest_form_on_or_just_under_either_face": {"form": "in place of Si, 0.6 Å beneath the outermost plane of a face, though open to the vacuum", "r²SCAN": {"site_without_the_guest": {"neighbours": "4 Co at a mean 2.45 Å and 4 Si at a mean 2.73 Å"}, "guest_to_neighbours_A": {"Co": [2.57, 2.58, 2.58, 2.59, 3.18], "Si": [2.7, 2.7, 2.7, 2.71]}, "largest_move_of_the_host_A": 0.16, "guest_Bader_charge_e": 1.23, "change_in_work_function_eV": -0.05, "segregation_energy_eV": -0.66}, "change_in_work_of_separation_eV_per_guest": {"r²SCAN": -0.04, "PBEsol": -0.04, "RPBE": 0.01}, "at_this_coverage": {"r²SCAN": {"J_m2": -0.01, "percent_of_the_clean_work": -0.2}}, "agreement": "In r²SCAN, PBEsol and RPBE the value is within 0.05 eV of zero."}, "with_the_guest_left_where_that_cut_finds_it": "That cut misses the guest, which stays 2.4 Å under a face.", "notes_on_the_results": {"doubts": ["Relaxed again without the guest, the host of the lowest form on the faces ends in another form, 0.20 eV below the clean parted cell in r²SCAN. The guest's energies there count from that host. If it takes that form only once the guest has gone, they're too high by as much.", "A form on the faces that relaxed about 0.1 eV lower isn't counted, since in it the guest and another defect lie apart.", "In r²SCAN and RPBE, on the faces, the cell without the guest is magnetic, which may be an artefact.", "So its faces are metastable, and the value of a guest that disturbs them is unsure by up to about 0.6 eV."]}}, "structure": {"about": "The lowest form at the boundary, relaxed in r²SCAN, in Å, from the guest outwards. The boundary is normal to z.", "cell": [[10.631, 0.0, 0.0], [0.0, 8.405, 0.0], [0.0, 0.0, 24.816]], "atoms": "Al 0.00 0.00 0.00; Co 1.34 0.64 -1.96; Co -1.46 1.87 0.64; Co -1.33 -1.81 -1.07; Si 0.14 -2.50 0.47; Si -0.01 2.35 -1.16; Co 1.36 -1.23 1.90; Si -2.66 -0.05 -0.10; Si 2.70 -0.22 -0.36; Si 2.08 0.88 1.71; Si 0.02 -1.03 -2.77; Si -1.39 1.10 2.68; Si 0.43 2.77 1.64; Si 2.61 2.38 -1.18; Si -2.62 2.33 -1.26; Si -2.78 -2.49 0.48; Si 0.09 -0.58 3.71; Si 2.62 -2.69 0.52; Si 0.03 1.49 -3.66; Si -2.64 -1.01 -2.78; Si 2.69 -1.05 -2.80; Si 0.00 -3.53 -1.99; Co 3.89 1.52 0.48; Si 0.02 -3.07 2.89; Co 1.26 4.02 -0.22; Co -1.29 -4.01 1.22; Co -3.97 0.63 -1.90; Co -1.29 3.19 -2.88; Co -4.07 -1.12 1.79; Co 4.02 -1.95 -1.03; Si 2.69 -0.38 3.74; Si -2.74 -0.59 3.70; Si -3.11 2.97 1.78; Co -1.30 -0.20 -4.47; Co 1.35 -2.71 -3.64; Si 2.69 1.50 -3.62; Si 2.93 3.41 1.54; Si -2.65 1.48 -3.66; Si -2.59 -3.52 -2.01; Si 2.64 -3.57 -1.96; Si 2.62 -2.88 2.95; Si -2.59 -3.01 2.90; Si 0.05 2.05 4.52; Co 3.83 1.56 2.97; Co -1.28 -2.19 4.55; Co 1.48 3.63 3.57; Si 5.31 -0.23 -0.28; Si -4.97 1.01 1.77; Co -3.76 4.00 -0.27; Co 1.31 0.34 5.43; Si 0.02 -1.87 -5.33; Si -2.67 2.08 4.56; Si 2.64 2.05 4.76; Co 4.02 3.19 -2.75; Si -5.27 2.41 -1.03; Co 1.37 2.32 -5.33; Co -3.96 -2.70 -3.64; Co 4.01 -0.19 -4.47; Si -5.26 -2.90 0.53; Si 0.03 4.03 -4.54; Si -5.31 -1.05 -2.77; Si 0.02 0.65 -6.16; Si -2.63 -1.87 -5.31; Si 2.68 -1.87 -5.32; Co 4.01 -2.12 4.49; Si 0.01 -1.35 6.25; Co 5.28 3.29 1.61; Si 5.27 -0.38 3.73; Si 2.67 3.99 -4.45; Si -5.29 1.49 -3.61; Si -2.64 4.02 -4.52; Si 0.09 -3.88 5.35; Co -3.95 3.76 3.74; Si -5.22 -3.58 -1.95; Co -3.97 0.35 5.38; Si -2.62 0.66 -6.15; Si -5.25 -3.01 2.92; Si 2.70 0.65 -6.17; Si -2.62 -1.32 6.24; Co -1.28 2.87 6.18; Si 2.70 -1.32 6.26; Co -3.98 2.33 -5.35; Si -2.65 -3.84 5.42; Si 2.70 -3.83 5.40; Si 0.02 1.20 7.10; Co 1.36 -1.02 -7.03; Co -1.33 -3.54 -6.23; Si -5.30 2.11 4.62; Si -2.63 1.20 7.07; Si 0.04 3.18 -7.00; Si 2.68 1.19 7.12; Si -5.29 -1.87 -5.29; Co 1.37 -3.01 7.07; Si -5.28 4.00 -4.45; Co 4.01 2.92 6.32; Co -1.30 -0.48 7.92; Co -3.92 -1.01 -6.99; Co -1.32 1.52 -7.85; Si 2.69 3.14 -7.00; Co 4.01 -3.59 -6.10; Si -5.30 0.64 -6.16; Si -2.69 3.20 -7.05; Si -5.30 -1.32 6.25; Si 0.06 -2.74 -7.85; Si -5.30 -3.81 5.44; Co -3.97 -2.98 7.10; Si 2.68 -2.77 -7.79; Si 0.12 -0.08 -8.71; Si 0.04 3.71 7.89; Si -2.67 -2.74 -7.89; Co 4.02 -0.48 7.95; Si -5.29 1.21 7.09; Co 4.02 1.44 -7.94; Si 0.04 -2.17 8.77; Si -2.63 3.71 7.88; Si -2.69 -0.10 -8.70; Co 1.35 2.03 8.78; Si 2.74 -0.29 -8.69; Si 2.68 3.73 7.98; Si 5.31 3.15 -7.01; Si -2.63 -2.16 8.77; Si 2.68 -2.16 8.80; Si 0.05 0.33 9.59; Co 1.33 3.99 -8.69; Si -5.25 -2.73 -7.66; Si 0.00 2.33 -9.51; Co -3.96 2.04 8.77; Si -2.63 0.36 9.57; Si -1.24 -1.78 -9.70; Si 2.71 0.38 9.65; Si 2.64 2.35 -9.51; Si -2.63 2.37 -9.52; Si -5.29 -0.30 -8.68; Si -5.28 3.75 7.96; Co -1.31 -3.87 9.56; Si -5.27 -2.15 8.82; Co -4.10 4.07 -8.83; Co 4.17 -2.23 -9.44; Co 1.37 -1.30 10.51; Co 1.43 0.45 -10.63; Si -0.02 2.82 10.41; Si -5.29 0.38 9.62; Si -5.21 2.17 -9.49; Si 2.36 -1.67 -10.65; Si -2.60 2.84 10.43; Co 4.01 -3.85 9.68; Si 2.62 2.91 10.45; Co -3.90 -1.27 10.50; Si 0.50 -3.59 -10.68; Co -3.91 0.51 -10.60; Co -1.30 1.03 11.30; Si 0.02 -3.00 11.19; Si -3.06 -3.43 -10.73; Co -1.32 3.40 -11.11; Si -4.68 -1.59 -10.68; Co 2.74 -3.95 -10.83; Si -2.60 -3.01 11.26; Si -5.24 2.91 10.46; Co -1.22 -2.45 -11.78; Si 0.10 1.84 -11.96; Si 2.66 -3.08 11.40; Co 4.02 1.29 11.38; Si 0.06 -0.62 12.32; Si 2.64 2.20 -11.88; Si -2.68 1.85 -11.97; Si 2.73 -0.43 12.12; Si -2.58 -0.63 12.33; Si 5.08 -4.10 -10.85; Co 1.16 3.70 12.12; Si -5.20 -3.03 11.24; Co 4.15 -2.17 -11.93; Si -5.20 2.02 -11.89; Si -5.27 -0.42 12.10; Co -3.85 3.72 12.19"}, "run_times": ["relaxations with the learned potential PET-MAD, which propose the guest's sites, 3 runs (96 to 174 atoms): 41 to 1,134 s each on 16 vCPUs (AMD EPYC, Intel Xeon).", "r²SCAN relaxation, 12 runs (96 to 174 atoms): 70 to 731 s each on 8 vCPUs (AMD EPYC, Intel Xeon).", "r²SCAN single point, with a search for lower electronic states, in the DFT code, 2 runs (96 atoms): 477 to 539 s each on 8 vCPUs (AMD EPYC).", "PBEsol stresses of the perfect crystal, for its lattice, in the DFT code (3 atoms): 6 s on 16 vCPUs (AMD EPYC).", "PBEsol single point, with a search for lower electronic states, in the DFT code, 2 runs (96 atoms): 174 to 176 s each on 8 vCPUs (AMD EPYC).", "RPBE stresses of the perfect crystal, for its lattice, in the DFT code (3 atoms): 6 s on 16 vCPUs (AMD EPYC).", "RPBE single point, with a search for lower electronic states, in the DFT code, 2 runs (96 atoms): 163 to 285 s each on 8 vCPUs (AMD EPYC).", "r²SCAN single point, with a search for lower electronic states, in the DFT code, 2 runs (174 atoms): 43 to 143 s each on one H200.", "r²SCAN single point, with a search for lower electronic states, in the DFT code, 8 runs (174 atoms): 627 to 4,471 s each on 16 vCPUs (AMD EPYC, Intel Xeon).", "PBEsol single point, with a search for lower electronic states, in the DFT code (174 atoms): 358 s on 16 vCPUs (Intel Xeon).", "PBEsol single point, with a search for lower electronic states, in the DFT code, 5 runs (174 atoms): 22 to 84 s each on one H100.", "RPBE single point, with a search for lower electronic states, in the DFT code (174 atoms): 257 s on 16 vCPUs (AMD EPYC).", "RPBE single point, with a search for lower electronic states, in the DFT code, 5 runs (174 atoms): 25 to 73 s each on one H100.", "r²SCAN relaxation (174 atoms): 28 s on one H200.", "r²SCAN relaxation, 8 runs (174 atoms): 626 to 2,269 s each on 16 vCPUs (AMD EPYC, Intel Xeon, Intel Xeon 6975P-C).", "r²SCAN relaxation (174 atoms): 36 s on one H100.", "r²SCAN single point, with a search for lower electronic states, in the DFT code, 3 runs (174 atoms): 150 to 164 s each on one H100."]}